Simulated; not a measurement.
{"property": "capture of carriers at a defect's level", "host": "α-Al₂O₃", "formula": "Al2O3", "space_group": "R-3c", "defect": "Ge on a site of Al next to La on a site of Al", "symbol": "Ge_Al–La_Al", "level": "(-1/-2)", "method": "Every value is calculated by DFT, and not measured, in our plane-wave PAW DFT code. Each is under its method's name: the screened hybrid HSE06; DD-r²SCAN, which is r²SCAN with a share of 1/ε∞ = 0.322 of unscreened exact exchange; the middle-range hybrid HISS; or plain r²SCAN, whose gap is too narrow. The cell has 190 sites, on r²SCAN's lattice, with one mean-value k-point and smooth cutoffs centred on 510 eV (HSE06 and HISS) and 540 eV (DD-r²SCAN and r²SCAN). Each charge's start came from a search of many sites, shapes and spins in r²SCAN and HSE06, on an earlier build. HSE06 relaxed those starts. To find two states that a downhill path joins, one charge's structure is then given the other charge and relaxed. Each method relaxed both states at those spins, and followed each along the line through the minima, with closed shells kept unpolarised. Lower electronic states were searched for at both minima's structures, and not at the other points. The points take a looser SCF tolerance than the default, which moved a test's energy by under 0.2 meV. Where the carrier leaves its orbital on the defect, the difference of the two curves is extended as a straight line. Levels have Kumagai and Oba's correction (Phys. Rev. B 89, 195205), and count from that method's own band edges. The ions beyond the cell are added, as a second vibration that a point charge displaces, to the relaxation energies, Huang–Rhys factors, light, barriers and cross-sections. Cross-sections follow Alkauskas, Yan and Van de Walle (Phys. Rev. B 90, 075202), on each method's anharmonic curves. All take HSE06's electron–phonon coupling with the bands within 26 meV of the edge, uncorrected for the cell's charge, and a point charge's Sommerfeld factor at HSE06's harmonic mean mass. That analysis is by our own code. There is no spin–orbit coupling, dispersion term, vibrational entropy or narrowing of the gap by vibrations.", "lab_check": {"result": "This kind missed most of the marks that were set before it was compared with measurements. Only its levels passed. The figures are HSE06's, mostly for Si, Ge and GaN, and no gate oxide or silicon nitride was checked.", "levels": "Passed in HSE06 and DD-r²SCAN, and missed in the other two. 55 of 57 were found, and missed by 0.13 eV on average (10% of the gap), and by up to 0.67. DD-r²SCAN's missed by 0.13, HISS's by 0.18 and r²SCAN's by 0.28. Differences within a host missed by 0.14 eV, which is 90% of their mean size, though those over 0.2 eV had the right sign in 93% of pairs. The only three in oxides (Ga₂O₃ and ZnO) were all about 0.4 eV too shallow (34 to 71% of their depth). HSE06's gaps of GaN and AlN are 8% too narrow, and the other hybrids' 5 to 16% too wide. Oxides' gaps may be further off.", "relaxation_energies": "Missed. 20 were too large by 0.17 eV on average (53% of the measured mean), as an offset and not a factor, and the other hybrids' were larger still. In GaN about 0.07 eV of that comes from how the measured ones are defined. Changes within a host were good to 28%, and those over 0.1 eV had the right sign in 96% of pairs. Ten phonon energies were 37% too low, largely as they leave out the ions beyond the cell.", "light": "Missed. All 16 energies were too low, by 0.45 eV on average (17%; DD-r²SCAN's missed by 12% and HISS's by 11%) and by up to 1.3 in ZnO, though changes over 0.2 eV within a host all had the right sign. Ten widths in GaN were within 11% on average, but their order was unreliable.", "cross_sections": "Missed badly. 30 of 44 got a value. The 16 that release under three times their relaxation energy were off by a median factor of 10, and by up to 10⁵. The other 14 were off by a median factor of about 6,000, and by up to 10¹⁰ or more, nearly all too low, as were all 7 at attractive centres.", "barriers": "Missed. The cross-sections' own had a value for only 11, which missed by 0.02 eV on average, or as much as their size. Of the 16 classical barriers on the curves, 8 were under 0.1 eV, and the rest were 0.12 to 2.3 eV. So a high barrier or a small cross-section here doesn't show that the real capture is slow."}, "known_error": "A random sample, of 69 levels of 25 defects, was repeated in HSE06 in a cell about twice as large, at one k-point. In gaps over 2 eV the levels moved by 0.3% of the gap on average, the relaxation energies by 1.5% of their mean and the barriers by 5% of theirs. In narrower gaps those were 1.3%, 7% and 27%, the last mostly in a few cases. Cross-sections typically moved under twofold, but at worst by over 10⁵ (in Ge). By the later, fuller set of those repeats, about one in nine distances between the minima, and one in seven Huang–Rhys factors, moved by 10% or more. Searching 26 crossings in all coordinates changed their barriers by about 20% of their mean, and lowered 5 by over 0.1 eV. In a small cell, VASP's HSE06 repeated 172 sums of the two relaxation energies to 0.3% of their mean in the wider gaps, and to 0.5% in the narrower. In one more it ended in another electronic state, and was 55% higher. A barrier that rests on an extended curve is rough. Searching 61 defects again, with three times the random moves, found a lower state at 7 of their 183 stable charges (4%).", "definitions": "Q is the mass-weighted distance along the straight line from the higher charge's minimum (x = 0) to the lower's (x = 1). A charge's relaxation energy is its energy at the other's structure above its own minimum. Its phonon energy is from the cell's curvature along Q about that minimum, and its Huang–Rhys factor counts the phonons in its relaxation. A barrier on the curves is the least classical energy at which the two states meet, with the carrier at its band's edge. Tunnelling or a crossing off the line can make a real activation energy far lower, and a repulsive centre's field adds to it. Marcus's is (released − λ)²/4λ, for the mean relaxation energy λ, where the two are within twofold. A capture is inverted if it releases more than the final charge's relaxation energy. Light's energies are vertical ones, between the level and that band's edge. They're given where they lie in the gap and both charges keep the carrier on the defect, and don't show that it glows. A width is at half height, for a Gaussian. It takes one vibration along the line for all those in the cell, and so is narrower than they would give wherever soft and stiff ones both take part. A cross-section is for direct capture by many phonons alone, into one final structure, and is the coefficient over √(3kT/m), with the density-of-states mass. It leaves out capture through excited or hydrogen-like states, other vibrations, Auger capture and light, so a real one can be far larger. The carrier is taken to be in its band, though many oxides trap holes by themselves. A host's atom between the sites, with an empty site beside it, has sometimes just swung aside by about 1 Å, with its bonds whole. A small v is a vacancy.", "notes_with_values_in_HSE06_unless_they_name_another_method": ["Some of these results are doubtful; see the notes after them."], "band_gap_eV": {"HSE06": 8.11, "DD-r²SCAN": 10.15, "HISS": 9.45, "r²SCAN": 7.15}, "level_above_valence_band_eV": {"HSE06": 7.33, "DD-r²SCAN": 8.29, "HISS": 7.95, "r²SCAN": 6.51}, "distance_between_the_minima_u½Å": {"HSE06": 5.18, "DD-r²SCAN": 5.48, "HISS": 5.22, "r²SCAN": 4.98}, "longest_move_of_an_atom_Å": {"HSE06": 0.49, "DD-r²SCAN": 0.58, "HISS": 0.53, "r²SCAN": 0.47}, "part_of_each_relaxation_energy_from_ions_beyond_the_cell_eV": 0.39, "states": [{"charge": -1, "net_spin_μB": 0, "structure_in_HSE06": "One La lies 0.49 Å from a 6-fold site of Al, with 9 O at 2.10 to 2.99 Å. One Ge lies 0.33 Å from a 6-fold site of Al, with 6 O at 1.97 to 2.38 Å. Those two atoms are 2.97 Å apart.", "relaxation_energy_eV": {"HSE06": 1.74, "DD-r²SCAN": 1.81, "HISS": 1.81, "r²SCAN": 1.69}, "phonon_energy_meV": {"HSE06": 23, "DD-r²SCAN": 23, "HISS": 24, "r²SCAN": 24}, "Huang_Rhys_factor": {"HSE06": 61.0, "DD-r²SCAN": 64.0, "HISS": 62.0, "r²SCAN": 59.0}}, {"charge": -2, "net_spin_μB": 1, "structure_in_HSE06": "One La lies 0.48 Å from a 6-fold site of Al, with 8 O at 2.07 to 2.95 Å. One Ge lies 0.81 Å from a 6-fold site of Al, with 3 O at 2.01 to 2.08 Å. Those two atoms are 2.92 Å apart.", "relaxation_is_a_rough_one_from_an_extended_curve_in": "HSE06 and r²SCAN", "relaxation_energy_eV": {"HSE06": 1.84, "DD-r²SCAN": 2.24, "HISS": 2.08, "r²SCAN": 1.72}, "phonon_energy_meV": {"HSE06": 21, "DD-r²SCAN": 23, "HISS": 23, "r²SCAN": 22}, "Huang_Rhys_factor": {"HSE06": 71.0, "DD-r²SCAN": 84.0, "HISS": 77.0, "r²SCAN": 65.0}}], "electron_capture": {"reaction": "Ge_Al–La_Al(-1) + e⁻ → Ge_Al–La_Al(-2)", "centre": "repulsive", "energy_released_eV": {"HSE06": 0.78, "DD-r²SCAN": 1.86, "HISS": 1.49, "r²SCAN": 0.64}, "barrier_rests_on_an_extended_curve_in": "DD-r²SCAN and HISS", "barrier_on_the_curves_eV": {"DD-r²SCAN": 0.02, "HISS": 0.05}, "Marcus's_barrier_eV": {"HSE06": 0.14, "DD-r²SCAN": 0.0, "HISS": 0.03, "r²SCAN": 0.17}, "absorbed_light_that_frees_the_carrier_eV": {"HSE06": 2.52, "DD-r²SCAN": 3.67, "HISS": 3.31, "r²SCAN": 2.33}, "doubts_on_the_cross_section": "The coupling along the line is very weak, as it is where symmetry forbids it, so other vibrations, or a band just past the edge, may carry the capture.", "direct_multiphonon_cross_section_at_300_K_cm²": {"HSE06": 7.4e-21, "DD-r²SCAN": 1.4e-18, "HISS": 4.9e-19, "r²SCAN": 3.1e-21}, "its_range_among_the_hybrids_in_decades": 2.3, "in_HSE06": {"coupling_eV_per_u½Å": 0.0033, "coupling_taken_at": "Ge_Al–La_Al(-2)", "Sommerfeld_factor_at_300_K": 0.011, "coefficient_at_300_K_cm³_per_s": 1.4e-13, "cross_section_cm²": {"150 K": 9.8e-23, "450 K": 5.2e-20}, "its_activation_energy_near_300_K_eV": 0.14}}, "hole_capture": {"reaction": "Ge_Al–La_Al(-2) + h⁺ → Ge_Al–La_Al(-1)", "centre": "attractive", "energy_released_eV": {"HSE06": 7.33, "DD-r²SCAN": 8.29, "HISS": 7.95, "r²SCAN": 6.51}, "barrier_on_the_curves_eV": {"HSE06": "over 2.5", "DD-r²SCAN": "over 2.5", "HISS": "over 2.5", "r²SCAN": "over 2.5"}, "Marcus's_barrier_eV": {"HSE06": "over 2.5", "DD-r²SCAN": "over 2.5", "HISS": "over 2.5", "r²SCAN": "over 2.5"}, "emitted_light_eV": {"HSE06": 5.6, "DD-r²SCAN": 6.48, "HISS": 6.14, "r²SCAN": 4.82}, "its_width_at_0_K_eV": {"HSE06": 0.59, "DD-r²SCAN": 0.58, "HISS": 0.59, "r²SCAN": 0.59}, "doubts_on_the_cross_section": "In HSE06 the capture releases over three times its relaxation energy, where one vibration gives far too little, and other routes usually take over. An attractive centre often captures much faster through its hydrogen-like states.", "direct_multiphonon_cross_section_at_300_K_cm²": {"HSE06": "under 1e-24", "DD-r²SCAN": "under 1e-24", "HISS": "under 1e-24", "r²SCAN": "under 1e-24"}, "in_HSE06": {"coupling_eV_per_u½Å": 0.03, "coupling_taken_at": "Ge_Al–La_Al(-2)", "Sommerfeld_factor_at_300_K": 31.0}}, "agreement_between_methods": {"the_level_lies": {"in the gap's upper half": "HSE06, DD-r²SCAN, HISS and r²SCAN"}, "the_lower_barrier_on_the_curves_is": {"the electron's": "HSE06, DD-r²SCAN, HISS and r²SCAN"}, "the_electron's_capture_is": {"not inverted": "HSE06, DD-r²SCAN, HISS and r²SCAN"}, "the_hole's_capture_is": {"inverted": "HSE06, DD-r²SCAN, HISS and r²SCAN"}, "range_of_λ_among_the_hybrids_as_percent_of_its_mean": 12}, "atoms_in_HSE06": {"orbital_that_takes_the_carrier": "By Löwdin's projections at x = 0.4 and one k-point, which can make like atoms differ, it has 57% on Ge1 (mostly p) and 12% on La1 (mostly d), and 2% on the half of the atoms that is furthest from the defect.", "bonds_and_near_distances_that_change_most_Å_from_-1_to_-2": ["O7–Ge1 2.322 → 2.736", "O9–La1 2.976 → 3.175", "O11–La1 3.215 → 3.391", "O7–La1 3.107 → 2.949", "O12–Al1 2.063 → 2.199", "O10–La1 2.986 → 3.107"], "columns": "atom | place at x = 0, in Å from the defect's middle | move to x = 1, in Å | moments at x = 0 and 1, in μB | Bader charges likewise", "nearest_atoms": ["La1 | 1.16 0.66 0.64 | -0.15 -0.09 -0.09 | 0.00 0.09 | 2.10 2.05", "Ge1 | -1.16 -0.66 -0.64 | 0.09 0.05 -0.48 | 0.00 0.47 | 1.42 0.84", "O1 | -3.04 -0.52 -1.21 | -0.03 0.01 0.06 | 0.00 0.02 | -1.64 -1.66", "O2 | -0.26 -2.43 -1.20 | 0.06 -0.06 0.04 | 0.00 0.01 | -1.66 -1.68", "O3 | -0.13 1.01 -1.34 | 0.04 0.13 -0.04 | 0.00 0.03 | -1.60 -1.60", "O4 | 0.19 -1.12 1.20 | -0.01 -0.08 0.05 | 0.00 0.04 | -1.58 -1.59", "O5 | 0.29 2.60 1.02 | 0.03 -0.01 0.02 | 0.00 0.00 | -1.64 -1.65", "O6 | 3.31 0.61 1.02 | -0.09 -0.01 0.01 | 0.00 0.00 | -1.64 -1.66", "O7 | -1.91 0.68 1.11 | 0.04 0.02 0.04 | 0.00 0.03 | -1.66 -1.69", "O8 | -1.98 -2.05 1.10 | -0.04 0.01 0.04 | 0.00 0.01 | -1.68 -1.70", "Al1 | -1.12 -3.39 0.21 | 0.01 0.10 0.06 | 0.00 0.01 | 2.59 2.59", "O9 | 2.14 2.07 3.08 | 0.01 0.01 0.03 | 0.00 0.00 | -1.72 -1.72", "O10 | 2.01 -0.75 3.14 | 0.00 -0.02 0.04 | 0.00 0.00 | -1.72 -1.72", "O11 | 2.70 3.46 1.00 | 0.01 0.01 0.01 | 0.00 0.00 | -1.72 -1.73", "O12 | -0.41 -4.78 -1.15 | 0.01 -0.04 -0.01 | 0.00 0.00 | -1.72 -1.72"]}, "curves_in_HSE06": {"columns": "x | Q in u½Å | the cell's energy in eV above its own minimum, of Ge_Al–La_Al(-1) | of Ge_Al–La_Al(-2). Brackets mark a point that the curve leaves out, as one charge's electrons are changing their state there or before it, and a dash one that wasn't obtained.", "points": ["-1.08 | -5.61 | 2.629 | –", "-0.82 | -4.26 | 1.424 | –", "-0.56 | -2.90 | 0.623 | –", "-0.29 | -1.52 | 0.162 | (1.772)", "0.00 | 0.00 | 0.000 | (1.373)", "0.20 | 1.04 | 0.066 | 0.935", "0.40 | 2.07 | 0.251 | 0.532", "0.60 | 3.11 | 0.537 | 0.236", "0.80 | 4.15 | 0.906 | 0.058", "1.00 | 5.18 | 1.344 | 0.000", "1.31 | 6.78 | 2.144 | 0.141", "1.63 | 8.47 | 3.187 | 0.618", "1.94 | 10.05 | 4.433 | 1.437", "2.23 | 11.53 | 5.997 | 2.655"]}, "host_crystal": {"primitive_cell_Å": ["-4.7596 0.0000 0.0000", "2.3798 -4.1219 0.0000", "-2.3798 1.3740 4.3321"], "supercell_matrix": [[-2, -3, -1], [0, 2, -1], [3, 0, -1]], "nearest_image_Å": 12.7, "means_over_directions_in_r²SCAN": {"optical_permittivity": 3.1, "static_permittivity": 10.1, "mean_longitudinal_optical_phonon_meV": 108}, "masses_of_one_band_and_valley_in_HSE06": {"electron": {"density_of_states": 0.38, "harmonic_mean": 0.38}, "hole": {"density_of_states": 2.1, "harmonic_mean": 0.9}}}, "notes_on_the_results": {"notes_with_values_in_HSE06_unless_they_name_another_method": ["This Ge_Al–La_Al(-1) lies 0.20 eV above the lowest that was found at that charge, and so is metastable. The level between the two charges' lowest states is at 7.53 eV from the valence band's edge.", "Ge_Al–La_Al(-2) is never the lowest charge (a negative U), by at least 0.10 eV: -1 and -3 are equal at 7.43 eV from the valence band's edge.", "In DD-r²SCAN the carrier changes its orbital on the defect between the minima. The curves keep to one orbital, so barriers beyond that change are less sure.", "In HISS the curves leave out one or more points at or between the minima, from where the energy or slope breaks from their trend, so barriers beyond that are less sure."]}, "run_times": ["HSE06 relaxation and search for lower electronic states in our DFT code, 4 runs (190 atoms): 19 to 41 s each on one H100.", "HSE06 in our DFT code: both charges' relaxations, the points of both curves, and the searches for lower electronic states (190 atoms): 188 s on one H100.", "HSE06 relaxation of the perfect supercell, and band edges in the primitive cell, in our DFT code (190 atoms): 22 s on one H200.", "HSE06 electron–phonon couplings with the band edges in our DFT code (190 atoms): 126 s on one H100.", "DD-r²SCAN in our DFT code: both charges' relaxations, the points of both curves, and the searches for lower electronic states (190 atoms): 255 s on one H100.", "DD-r²SCAN relaxation of the perfect supercell, and band edges in the primitive cell, in our DFT code (190 atoms): 14 s on one H200.", "HISS in our DFT code: both charges' relaxations, the points of both curves, and the searches for lower electronic states (190 atoms): 237 s on one H100.", "HISS relaxation of the perfect supercell, and band edges in the primitive cell, in our DFT code (190 atoms): 28 s on one H200.", "r²SCAN in our DFT code: both charges' relaxations, the points of both curves, and the searches for lower electronic states (190 atoms): 766 s on 32 vCPUs (AMD EPYC 9755).", "r²SCAN relaxation of the perfect supercell, and band edges in the primitive cell, in our DFT code (190 atoms): 12 s on 32 vCPUs (AMD EPYC)."]}